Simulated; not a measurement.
{"formula": "Am6WO12", "space_group": "R-3", "property": "band gap", "method": {"name": "HSE06, without phonons or spin–orbit coupling", "program": "our DFT code", "known_error": "We have no test on such magnets, and in our tests on four magnetic dioxides of actinides HSE06 missed the measured gap by 0.3 eV on average."}, "notes": ["With americium this gap may depend on the code: in our one test, of its diiodide, VASP's was 0.4 eV narrower than our DFT code's.", "HSE06 with spin–orbit coupling isn't set up here for magnets.", "Spin–orbit coupling, which is left out, splits a partly filled f shell, and may change this gap markedly.", "The remaining notes are on the crystal's structure and ground state.", "Nearly all the compounds of Am from which the hull is built are copies of like elements' compounds, so a missing competing phase is likelier than usual.", "A partly filled 5f shell has several states in r²SCAN, and a calculation can end in one that is up to 0.1 eV per atom above the lowest, with another gap and another ranking of the magnetic orders. In our tests against measurement, r²SCAN bound trivalent americium too weakly, by about 0.8 eV for each Am atom, and tetravalent by 0.4. So it can make americium divalent where it really isn't.", "The ground state's moments on americium are the spins alone, without the orbital moments that spin–orbit coupling brings. In trivalent americium, the usual kind, the orbital moment cancels the spin, so americium may really have no moment.", "r²SCAN puts the filled 5f levels of americium too high and the empty ones too low, so the real gap may be much wider than r²SCAN's, as it was by 1.5 to 2 eV in our tests of three dioxides.", "The ground state's two gaps alone don't show whether spin–orbit coupling has inverted the bands.", "r²SCAN can choose the wrong magnetic order, or give one to a crystal that really has none."], "caution": "The crystal's structure or ground state is in some doubt; see the notes after the results.", "structure": {"cell": {"a": 10.004, "c": 9.677}, "sites": [["Am", "18f", 0.0478, 0.2571, 0.6513], ["W", "3a", 0, 0, 0], ["O", "18f", 0.0334, 0.226, 0.4016], ["O", "18f", 0.0404, 0.1803, 0.8918]], "relaxed_in": "r²SCAN", "starting_structure": "a guess, made by putting other elements into another crystal's structure, with its cell estimated from like compounds, by learned potentials and a fit to DFT's volumes"}, "values": {"band_gap_eV": 2.16, "gap_type": "direct", "valence_top_at": "Γ", "conduction_bottom_at": "Γ", "least_direct_gap_eV": 2.16, "band_gap_with_spin_orbit_eV": null}, "ground_state": {"method": "r²SCAN", "program": "our DFT code", "energy_above_hull_meV_per_atom": 0, "band_gap_eV": 0.09, "band_gap_with_spin_orbit_eV": 0.05, "magnetic_order": "ferromagnetic"}, "notes_on_the_results": {"notes": ["Both edges belong to the majority spin.", "The remaining notes are on the crystal's structure and ground state.", "The gap depends on the magnetic order: on the k-points of the final runs in r²SCAN, an order with opposed spins at +11.7 meV per Am has a gap of about 0.4 eV, where the given order has none."]}, "run_times": {"this_property": ["Our DFT code, HSE06 single point with band energies, 2 runs (19 atoms, 28 k-points, bands at 4 k-points, spin-polarised): 5.3 to 6.2 min each on 16 vCPUs (Intel Xeon).", "Our DFT code, PBEsol+U single point, 2 runs (19 atoms, 3×3×3 k-mesh, spin-polarised): 48 to 60 s each on 4 vCPUs (Intel Xeon).", "Our DFT code, PBEsol+U search for the lowest filling of the orbitals (19 atoms, 3×3×3 k-mesh, spin-polarised, light settings): 8.8 min on 4 vCPUs (Intel Xeon).", "Together these used 3.8 vCPU-hours."]}}